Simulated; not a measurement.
{"series": "A free film of ZrO2 with faces that come from the fluorite cube's {100}, 6 layers of cations thick, at its crystal's own lattice, with 1 × (H2O taken up) on each face of the cell", "what_changes": "the phase and its face", "about": "These values are gathered from the members' own records, and the series may have further members that aren't given here. A pair of members is compared in the methods that have both. The methods disagree on it if two put it in opposite orders, each by more than any stated margin, and it's otherwise too close to tell if one is within that margin. Signs are counted likewise. A percentage is null where the mean size is within the margin. Agreement between methods doesn't show that they're right.", "quantities": [{"quantity": "the mean surface energy of its two faces, against free H2O at 0 K, in J/m²", "methods_and_checks": ["Single points, in VASP unless another code is named, on r²SCAN+rVV10 structures that the learned potential PET-MAD searched, at 0 K with static nuclei. One-shot HSE06 is HSE06's energy and levels on r²SCAN+rVV10's orbitals, without self-consistency. r²SCAN+rVV10's adsorption energies of water, with no vibrations, against 10 heats measured on oxides' powders: 39% off on average (our mark is 25%), and 10 are too large in size; the changes between them are 59% off (mark 50%), and 26 of 33 go the right way. This missed our marks. r²SCAN+rVV10's adsorption energies of water and ammonia, with no vibrations, against 6 from thermal desorption off single faces of TiO2 and MgO: 24% off on average (our mark is 25%), and 5 are too large in size; the changes between them are 40% off (mark 50%), and 6 of 6 go the right way. This met our marks. r²SCAN+rVV10's surface energies with water, against 7 measured on powders: 62% off on average (our mark is 25%), and 0 are too large in size; the changes between them are 92% off (mark 50%), and 13 of 17 go the right way. This missed our marks. A search with twice the effort, from another seed, found a lower form, by over 0.02 J/m², in 3 of 34 films with an ending or moved ions that keep their phase. The largest gain was 0.09 J/m², or 8% of their mean surface energy. The records give the forms so found, but a film with no such start may have missed as much."], "members": [{"member": "antipolar orthorhombic (Pbca), (100)", "note": "The bare film that its change counts from is only metastable, 0.33 J/m² over one that has left the phase, in r²SCAN+rVV10.", "r²SCAN+rVV10": 0.964, "r²SCAN": 0.807, "PBEsol": 0.693, "LDA": 0.676, "one-shot HSE06": 0.764, "HSE06": 0.759}, {"member": "cubic (Fm-3m), (100)", "note": "It has left its phase, as it was cut, and its middle fits the polar orthorhombic (Pca2₁) crystal."}, {"member": "monoclinic (P2₁/c), (001)", "r²SCAN+rVV10": 0.548, "r²SCAN": 0.409, "PBEsol": 0.379, "LDA": 0.357, "one-shot HSE06": 0.407, "HSE06": 0.403}, {"member": "monoclinic (P2₁/c), (010)", "r²SCAN+rVV10": 0.756, "r²SCAN": 0.622, "PBEsol": 0.576, "LDA": 0.556, "one-shot HSE06": 0.622, "HSE06": 0.618}, {"member": "monoclinic (P2₁/c), (100)", "r²SCAN+rVV10": 0.866, "r²SCAN": 0.725, "PBEsol": 0.637, "LDA": 0.634, "one-shot HSE06": 0.704, "HSE06": 0.701}, {"member": "non-polar orthorhombic (Pbcn), (001)", "note": "A film that we count as having left this phase is 0.21 J/m² lower in r²SCAN+rVV10. ZrO2's free Pbcn crystal isn't quite a minimum in r²SCAN+rVV10. Any faces with which it leaves its phase are passed over, so its faces needn't be those that it has at other thicknesses.", "r²SCAN+rVV10": 0.889, "r²SCAN": 0.741, "PBEsol": 0.666, "LDA": 0.669, "one-shot HSE06": 0.684, "HSE06": 0.681}, {"member": "non-polar orthorhombic (Pbcn), (010)", "note": "A film that we count as having left this phase is 0.61 J/m² lower in r²SCAN+rVV10. ZrO2's free Pbcn crystal isn't quite a minimum in r²SCAN+rVV10. Any faces with which it leaves its phase are passed over, so its faces needn't be those that it has at other thicknesses.", "r²SCAN+rVV10": 0.739, "r²SCAN": 0.58, "PBEsol": 0.534, "LDA": 0.569, "one-shot HSE06": 0.512, "HSE06": 0.509}, {"member": "non-polar orthorhombic (Pbcn), (100)", "note": "ZrO2's free Pbcn crystal isn't quite a minimum in r²SCAN+rVV10. It was cut through a plane of cations, which left at least one face grooved or stepped, with its outer plane only partly filled. Its layers here are equal groups of cations in order of their heights as cut, and one may span two planes. It lies on another cut of the crystal than the one that breaks the fewest bonds, on which it ended higher or left its phase. Like films may lie on either cut, and a difference between them can be mainly due to that. The bare film that its change counts from lies on another cut of the crystal, so that change includes rearranging the film from one cut to the other. The bare film that its change counts from is only metastable, 0.59 J/m² over one that has left the phase, in r²SCAN+rVV10.", "r²SCAN+rVV10": 0.895, "r²SCAN": 0.731, "PBEsol": 0.623, "LDA": 0.672, "one-shot HSE06": 0.656, "HSE06": 0.651}, {"member": "polar orthorhombic (Pca2₁), (001)", "note": "It has left its phase, as it was cut."}, {"member": "polar orthorhombic (Pca2₁), (010)", "note": "The bare film that its change counts from is only metastable, 0.37 J/m² over one that has left the phase, in r²SCAN+rVV10.", "r²SCAN+rVV10": 0.937, "r²SCAN": 0.788, "PBEsol": 0.675, "LDA": 0.656, "one-shot HSE06": 0.754, "HSE06": 0.75}, {"member": "polar orthorhombic (Pca2₁), (100)", "note": "The bare film that its change counts from is only metastable, 0.03 J/m² over one that has left the phase, in r²SCAN+rVV10.", "r²SCAN+rVV10": 0.521, "r²SCAN": 0.378, "PBEsol": 0.325, "LDA": 0.272, "one-shot HSE06": 0.367, "HSE06": 0.364}, {"member": "tetragonal (P4₂/nmc), (001)", "note": "It has left its phase, as it was cut, and its middle fits the polar orthorhombic (Pca2₁) crystal. The bare film that its change counts from is only metastable, 0.03 J/m² over one that has left the phase, in r²SCAN+rVV10."}, {"member": "tetragonal (P4₂/nmc), (110)", "note": "A film that we count as having left this phase is 0.56 J/m² lower in r²SCAN+rVV10. Any faces with which it leaves its phase are passed over, so its faces needn't be those that it has at other thicknesses. The bare film that its change counts from is only metastable, 0.54 J/m² over one that has left the phase, in r²SCAN+rVV10.", "r²SCAN+rVV10": 0.936, "r²SCAN": 0.787, "PBEsol": 0.73, "LDA": 0.715, "one-shot HSE06": 0.785, "HSE06": 0.78}], "agreement": {"margin": 0.02, "all methods": {"on_each_member's_sign": {"agree": 10, "disagree": 0}, "on_each_pair's_order": {"agree": 34, "disagree": 2, "too_close_to_tell": 9}}, "r²SCAN against r²SCAN+rVV10": {"on_each_member's_sign": {"agree": 10, "disagree": 0}, "on_each_pair's_order": {"agree": 38, "disagree": 0, "too_close_to_tell": 7}, "mean_difference": -0.148, "mean_absolute_difference_as_percent_of_the_mean_size": 18.4, "mean_absolute_difference_in_changes_between_members_as_percent_of_their_mean_size": 6.3}, "PBEsol against r²SCAN+rVV10": {"on_each_member's_sign": {"agree": 10, "disagree": 0}, "on_each_pair's_order": {"agree": 38, "disagree": 1, "too_close_to_tell": 6}, "mean_difference": -0.221, "mean_absolute_difference_as_percent_of_the_mean_size": 27.5, "mean_absolute_difference_in_changes_between_members_as_percent_of_their_mean_size": 24.4}, "LDA against r²SCAN+rVV10": {"on_each_member's_sign": {"agree": 10, "disagree": 0}, "on_each_pair's_order": {"agree": 36, "disagree": 1, "too_close_to_tell": 8}, "mean_difference": -0.227, "mean_absolute_difference_as_percent_of_the_mean_size": 28.3, "mean_absolute_difference_in_changes_between_members_as_percent_of_their_mean_size": 24.3}, "one-shot HSE06 against r²SCAN+rVV10": {"on_each_member's_sign": {"agree": 10, "disagree": 0}, "on_each_pair's_order": {"agree": 38, "disagree": 2, "too_close_to_tell": 5}, "mean_difference": -0.18, "mean_absolute_difference_as_percent_of_the_mean_size": 22.3, "mean_absolute_difference_in_changes_between_members_as_percent_of_their_mean_size": 24.3}, "HSE06 against r²SCAN+rVV10": {"on_each_member's_sign": {"agree": 10, "disagree": 0}, "on_each_pair's_order": {"agree": 38, "disagree": 2, "too_close_to_tell": 5}, "mean_difference": -0.183, "mean_absolute_difference_as_percent_of_the_mean_size": 22.8, "mean_absolute_difference_in_changes_between_members_as_percent_of_their_mean_size": 24.3}}}, {"quantity": "the film's energy over the compound's usual crystal, against free H2O at 0 K, in meV per cation", "methods_and_checks": ["Single points, in VASP unless another code is named, on r²SCAN+rVV10 structures that the learned potential PET-MAD searched, at 0 K with static nuclei. One-shot HSE06 is HSE06's energy and levels on r²SCAN+rVV10's orbitals, without self-consistency. r²SCAN+rVV10's adsorption energies of water, with no vibrations, against 10 heats measured on oxides' powders: 39% off on average (our mark is 25%), and 10 are too large in size; the changes between them are 59% off (mark 50%), and 26 of 33 go the right way. This missed our marks. r²SCAN+rVV10's adsorption energies of water and ammonia, with no vibrations, against 6 from thermal desorption off single faces of TiO2 and MgO: 24% off on average (our mark is 25%), and 5 are too large in size; the changes between them are 40% off (mark 50%), and 6 of 6 go the right way. This met our marks. r²SCAN+rVV10's surface energies with water, against 7 measured on powders: 62% off on average (our mark is 25%), and 0 are too large in size; the changes between them are 92% off (mark 50%), and 13 of 17 go the right way. This missed our marks. A search with twice the effort, from another seed, found a lower form, by over 0.02 J/m², in 3 of 34 films with an ending or moved ions that keep their phase. The largest gain was 0.09 J/m², or 8% of their mean surface energy. The records give the forms so found, but a film with no such start may have missed as much."], "members": [{"member": "antipolar orthorhombic (Pbca), (100)", "note": "The bare film that its change counts from is only metastable, 0.33 J/m² over one that has left the phase, in r²SCAN+rVV10.", "r²SCAN+rVV10": 289.4, "r²SCAN": 264.5, "PBEsol": 234.0, "LDA": 214.5, "one-shot HSE06": 267.1, "HSE06": 266.3}, {"member": "cubic (Fm-3m), (100)", "note": "It has left its phase, as it was cut, and its middle fits the polar orthorhombic (Pca2₁) crystal.", "r²SCAN+rVV10": 187.5, "r²SCAN": 163.9, "PBEsol": 155.0, "LDA": 130.8, "one-shot HSE06": 177.4, "HSE06": 176.7}, {"member": "monoclinic (P2₁/c), (001)", "r²SCAN+rVV10": 153.0, "r²SCAN": 114.1, "PBEsol": 105.7, "LDA": 99.6, "one-shot HSE06": 113.5, "HSE06": 112.5}, {"member": "monoclinic (P2₁/c), (010)", "r²SCAN+rVV10": 210.8, "r²SCAN": 173.4, "PBEsol": 160.5, "LDA": 154.9, "one-shot HSE06": 173.3, "HSE06": 172.3}, {"member": "monoclinic (P2₁/c), (100)", "r²SCAN+rVV10": 249.3, "r²SCAN": 208.8, "PBEsol": 183.4, "LDA": 182.7, "one-shot HSE06": 202.9, "HSE06": 201.9}, {"member": "non-polar orthorhombic (Pbcn), (001)", "note": "A film that we count as having left this phase is 0.21 J/m² lower in r²SCAN+rVV10. ZrO2's free Pbcn crystal isn't quite a minimum in r²SCAN+rVV10. Any faces with which it leaves its phase are passed over, so its faces needn't be those that it has at other thicknesses.", "r²SCAN+rVV10": 403.5, "r²SCAN": 343.6, "PBEsol": 355.2, "LDA": 394.5, "one-shot HSE06": 309.5, "HSE06": 312.3}, {"member": "non-polar orthorhombic (Pbcn), (010)", "note": "A film that we count as having left this phase is 0.61 J/m² lower in r²SCAN+rVV10. ZrO2's free Pbcn crystal isn't quite a minimum in r²SCAN+rVV10. Any faces with which it leaves its phase are passed over, so its faces needn't be those that it has at other thicknesses.", "r²SCAN+rVV10": 342.9, "r²SCAN": 283.1, "PBEsol": 304.2, "LDA": 352.4, "one-shot HSE06": 247.3, "HSE06": 250.0}, {"member": "non-polar orthorhombic (Pbcn), (100)", "note": "ZrO2's free Pbcn crystal isn't quite a minimum in r²SCAN+rVV10. It was cut through a plane of cations, which left at least one face grooved or stepped, with its outer plane only partly filled. Its layers here are equal groups of cations in order of their heights as cut, and one may span two planes. It lies on another cut of the crystal than the one that breaks the fewest bonds, on which it ended higher or left its phase. Like films may lie on either cut, and a difference between them can be mainly due to that. The bare film that its change counts from lies on another cut of the crystal, so that change includes rearranging the film from one cut to the other. The bare film that its change counts from is only metastable, 0.59 J/m² over one that has left the phase, in r²SCAN+rVV10.", "r²SCAN+rVV10": 413.4, "r²SCAN": 347.3, "PBEsol": 348.2, "LDA": 401.5, "one-shot HSE06": 307.2, "HSE06": 309.1}, {"member": "polar orthorhombic (Pca2₁), (001)", "note": "It has left its phase, as it was cut.", "r²SCAN+rVV10": 212.0, "r²SCAN": 174.0, "PBEsol": 160.3, "LDA": 150.8, "one-shot HSE06": 170.5, "HSE06": 169.6}, {"member": "polar orthorhombic (Pca2₁), (010)", "note": "The bare film that its change counts from is only metastable, 0.37 J/m² over one that has left the phase, in r²SCAN+rVV10.", "r²SCAN+rVV10": 296.0, "r²SCAN": 269.8, "PBEsol": 240.5, "LDA": 223.1, "one-shot HSE06": 272.8, "HSE06": 271.9}, {"member": "polar orthorhombic (Pca2₁), (100)", "note": "The bare film that its change counts from is only metastable, 0.03 J/m² over one that has left the phase, in r²SCAN+rVV10.", "r²SCAN+rVV10": 174.4, "r²SCAN": 151.2, "PBEsol": 139.2, "LDA": 113.0, "one-shot HSE06": 160.7, "HSE06": 160.2}, {"member": "tetragonal (P4₂/nmc), (001)", "note": "It has left its phase, as it was cut, and its middle fits the polar orthorhombic (Pca2₁) crystal. The bare film that its change counts from is only metastable, 0.03 J/m² over one that has left the phase, in r²SCAN+rVV10.", "r²SCAN+rVV10": 174.0, "r²SCAN": 150.0, "PBEsol": 139.9, "LDA": 116.2, "one-shot HSE06": 161.4, "HSE06": 160.9}, {"member": "tetragonal (P4₂/nmc), (110)", "note": "A film that we count as having left this phase is 0.56 J/m² lower in r²SCAN+rVV10. Any faces with which it leaves its phase are passed over, so its faces needn't be those that it has at other thicknesses. The bare film that its change counts from is only metastable, 0.54 J/m² over one that has left the phase, in r²SCAN+rVV10.", "r²SCAN+rVV10": 318.6, "r²SCAN": 296.4, "PBEsol": 279.5, "LDA": 251.5, "one-shot HSE06": 312.6, "HSE06": 310.1}], "agreement": {"margin": 3.0, "all methods": {"on_each_member's_sign": {"agree": 13, "disagree": 0}, "on_each_pair's_order": {"agree": 68, "disagree": 8, "too_close_to_tell": 2}}, "r²SCAN against r²SCAN+rVV10": {"on_each_member's_sign": {"agree": 13, "disagree": 0}, "on_each_pair's_order": {"agree": 75, "disagree": 1, "too_close_to_tell": 2}, "mean_difference": -37.3, "mean_absolute_difference_as_percent_of_the_mean_size": 14.2, "mean_absolute_difference_in_changes_between_members_as_percent_of_their_mean_size": 16.9}, "PBEsol against r²SCAN+rVV10": {"on_each_member's_sign": {"agree": 13, "disagree": 0}, "on_each_pair's_order": {"agree": 75, "disagree": 1, "too_close_to_tell": 2}, "mean_difference": -47.6, "mean_absolute_difference_as_percent_of_the_mean_size": 18.1, "mean_absolute_difference_in_changes_between_members_as_percent_of_their_mean_size": 12.8}, "LDA against r²SCAN+rVV10": {"on_each_member's_sign": {"agree": 13, "disagree": 0}, "on_each_pair's_order": {"agree": 76, "disagree": 0, "too_close_to_tell": 2}, "mean_difference": -49.2, "mean_absolute_difference_as_percent_of_the_mean_size": 19.2, "mean_absolute_difference_in_changes_between_members_as_percent_of_their_mean_size": 27.4}, "one-shot HSE06 against r²SCAN+rVV10": {"on_each_member's_sign": {"agree": 13, "disagree": 0}, "on_each_pair's_order": {"agree": 68, "disagree": 7, "too_close_to_tell": 3}, "mean_difference": -42.2, "mean_absolute_difference_as_percent_of_the_mean_size": 16.0, "mean_absolute_difference_in_changes_between_members_as_percent_of_their_mean_size": 37.4}, "HSE06 against r²SCAN+rVV10": {"on_each_member's_sign": {"agree": 13, "disagree": 0}, "on_each_pair's_order": {"agree": 68, "disagree": 6, "too_close_to_tell": 4}, "mean_difference": -42.4, "mean_absolute_difference_as_percent_of_the_mean_size": 16.1, "mean_absolute_difference_in_changes_between_members_as_percent_of_their_mean_size": 36.1}}}, {"quantity": "the film's gap, in eV", "methods_and_checks": ["Single points, in VASP unless another code is named, on r²SCAN+rVV10 structures that the learned potential PET-MAD searched, at 0 K with static nuclei. One-shot HSE06 is HSE06's energy and levels on r²SCAN+rVV10's orbitals, without self-consistency. The crystals' ionisation energies in HSE06, one-shot or self-consistent, against 9 from photoemission on oxides and GaN: 7% off on average (our mark is 10%), and 3 are too large in size; the changes between them are 71% off (mark 50%), and 24 of 27 go the right way. This missed our marks. A search with twice the effort, from another seed, found a lower form, by over 0.02 J/m², in 3 of 34 films with an ending or moved ions that keep their phase. The largest gain was 0.09 J/m², or 8% of their mean surface energy. The records give the forms so found, but a film with no such start may have missed as much. With hydrogen on the faces, the levels depend on which of several nearly tied arrangements is lowest. In 33 of our first 94 watered films with several forms, those within 0.1 eV of each other differed by over 0.5 eV in the vacuum's step, and by up to 1.9 eV, or 30% of an ionisation energy. One-shot gaps are wider than self-consistent ones by 10% in TiO2, 32% in CeO2, and within 5% of them in our other compounds that had both."], "members": [{"member": "antipolar orthorhombic (Pbca), (100)", "note": "The bare film that its change counts from is only metastable, 0.33 J/m² over one that has left the phase, in r²SCAN+rVV10.", "r²SCAN+rVV10": 4.27, "one-shot HSE06": 5.52, "HSE06": 5.41}, {"member": "cubic (Fm-3m), (100)", "note": "It has left its phase, as it was cut, and its middle fits the polar orthorhombic (Pca2₁) crystal.", "r²SCAN+rVV10": 4.26, "one-shot HSE06": 5.5, "HSE06": 5.38}, {"member": "monoclinic (P2₁/c), (001)", "r²SCAN+rVV10": 4.24, "one-shot HSE06": 5.44, "HSE06": 5.34}, {"member": "monoclinic (P2₁/c), (010)", "r²SCAN+rVV10": 4.34, "one-shot HSE06": 5.54, "HSE06": 5.44}, {"member": "monoclinic (P2₁/c), (100)", "r²SCAN+rVV10": 4.27, "one-shot HSE06": 5.45, "HSE06": 5.36}, {"member": "non-polar orthorhombic (Pbcn), (001)", "note": "A film that we count as having left this phase is 0.21 J/m² lower in r²SCAN+rVV10. ZrO2's free Pbcn crystal isn't quite a minimum in r²SCAN+rVV10. Any faces with which it leaves its phase are passed over, so its faces needn't be those that it has at other thicknesses.", "r²SCAN+rVV10": 4.54, "one-shot HSE06": 5.73, "HSE06": 5.64}, {"member": "non-polar orthorhombic (Pbcn), (010)", "note": "A film that we count as having left this phase is 0.61 J/m² lower in r²SCAN+rVV10. ZrO2's free Pbcn crystal isn't quite a minimum in r²SCAN+rVV10. Any faces with which it leaves its phase are passed over, so its faces needn't be those that it has at other thicknesses.", "r²SCAN+rVV10": 4.81, "one-shot HSE06": 6.1, "HSE06": 5.96}, {"member": "non-polar orthorhombic (Pbcn), (100)", "note": "ZrO2's free Pbcn crystal isn't quite a minimum in r²SCAN+rVV10. It was cut through a plane of cations, which left at least one face grooved or stepped, with its outer plane only partly filled. Its layers here are equal groups of cations in order of their heights as cut, and one may span two planes. It lies on another cut of the crystal than the one that breaks the fewest bonds, on which it ended higher or left its phase. Like films may lie on either cut, and a difference between them can be mainly due to that. The bare film that its change counts from lies on another cut of the crystal, so that change includes rearranging the film from one cut to the other. The bare film that its change counts from is only metastable, 0.59 J/m² over one that has left the phase, in r²SCAN+rVV10.", "r²SCAN+rVV10": 4.74, "one-shot HSE06": 5.98, "HSE06": 5.89}, {"member": "polar orthorhombic (Pca2₁), (001)", "note": "It has left its phase, as it was cut.", "r²SCAN+rVV10": 4.32, "one-shot HSE06": 5.55, "HSE06": 5.45}, {"member": "polar orthorhombic (Pca2₁), (010)", "note": "The bare film that its change counts from is only metastable, 0.37 J/m² over one that has left the phase, in r²SCAN+rVV10.", "r²SCAN+rVV10": 4.38, "one-shot HSE06": 5.63, "HSE06": 5.52}, {"member": "polar orthorhombic (Pca2₁), (100)", "note": "The bare film that its change counts from is only metastable, 0.03 J/m² over one that has left the phase, in r²SCAN+rVV10.", "r²SCAN+rVV10": 4.45, "one-shot HSE06": 5.69, "HSE06": 5.58}, {"member": "tetragonal (P4₂/nmc), (001)", "note": "It has left its phase, as it was cut, and its middle fits the polar orthorhombic (Pca2₁) crystal. The bare film that its change counts from is only metastable, 0.03 J/m² over one that has left the phase, in r²SCAN+rVV10.", "r²SCAN+rVV10": 4.44, "one-shot HSE06": 5.69, "HSE06": 5.57}, {"member": "tetragonal (P4₂/nmc), (110)", "note": "A film that we count as having left this phase is 0.56 J/m² lower in r²SCAN+rVV10. Any faces with which it leaves its phase are passed over, so its faces needn't be those that it has at other thicknesses. The bare film that its change counts from is only metastable, 0.54 J/m² over one that has left the phase, in r²SCAN+rVV10.", "r²SCAN+rVV10": 4.25, "one-shot HSE06": 5.5, "HSE06": 5.37}], "agreement": {"margin": 0.05, "all methods": {"on_each_member's_sign": {"agree": 13, "disagree": 0}, "on_each_pair's_order": {"agree": 55, "disagree": 0, "too_close_to_tell": 23}}, "one-shot HSE06 against r²SCAN+rVV10": {"on_each_member's_sign": {"agree": 13, "disagree": 0}, "on_each_pair's_order": {"agree": 56, "disagree": 0, "too_close_to_tell": 22}, "mean_difference": 1.23, "mean_absolute_difference_as_percent_of_the_mean_size": 27.9, "mean_absolute_difference_in_changes_between_members_as_percent_of_their_mean_size": 17.0}, "HSE06 against r²SCAN+rVV10": {"on_each_member's_sign": {"agree": 13, "disagree": 0}, "on_each_pair's_order": {"agree": 61, "disagree": 0, "too_close_to_tell": 17}, "mean_difference": 1.12, "mean_absolute_difference_as_percent_of_the_mean_size": 25.5, "mean_absolute_difference_in_changes_between_members_as_percent_of_their_mean_size": 11.6}}}, {"quantity": "the crystal's ionisation energy through the film's faces, as their mean, in eV", "methods_and_checks": ["Single points, in VASP unless another code is named, on r²SCAN+rVV10 structures that the learned potential PET-MAD searched, at 0 K with static nuclei. One-shot HSE06 is HSE06's energy and levels on r²SCAN+rVV10's orbitals, without self-consistency. The crystals' ionisation energies in HSE06, one-shot or self-consistent, against 9 from photoemission on oxides and GaN: 7% off on average (our mark is 10%), and 3 are too large in size; the changes between them are 71% off (mark 50%), and 24 of 27 go the right way. This missed our marks. A search with twice the effort, from another seed, found a lower form, by over 0.02 J/m², in 3 of 34 films with an ending or moved ions that keep their phase. The largest gain was 0.09 J/m², or 8% of their mean surface energy. The records give the forms so found, but a film with no such start may have missed as much. With hydrogen on the faces, the levels depend on which of several nearly tied arrangements is lowest. In 33 of our first 94 watered films with several forms, those within 0.1 eV of each other differed by over 0.5 eV in the vacuum's step, and by up to 1.9 eV, or 30% of an ionisation energy. One-shot gaps are wider than self-consistent ones by 10% in TiO2, 32% in CeO2, and within 5% of them in our other compounds that had both."], "members": [{"member": "antipolar orthorhombic (Pbca), (100)", "note": "The bare film that its change counts from is only metastable, 0.33 J/m² over one that has left the phase, in r²SCAN+rVV10.", "r²SCAN+rVV10": 7.03, "one-shot HSE06": 7.78, "HSE06": 7.82}, {"member": "cubic (Fm-3m), (100)", "note": "It has left its phase, as it was cut, and its middle fits the polar orthorhombic (Pca2₁) crystal."}, {"member": "monoclinic (P2₁/c), (001)", "r²SCAN+rVV10": 7.07, "one-shot HSE06": 7.8, "HSE06": 7.8}, {"member": "monoclinic (P2₁/c), (010)", "r²SCAN+rVV10": 6.97, "one-shot HSE06": 7.7, "HSE06": 7.7}, {"member": "monoclinic (P2₁/c), (100)", "r²SCAN+rVV10": 6.91, "one-shot HSE06": 7.65, "HSE06": 7.69}, {"member": "non-polar orthorhombic (Pbcn), (001)", "note": "A film that we count as having left this phase is 0.21 J/m² lower in r²SCAN+rVV10. ZrO2's free Pbcn crystal isn't quite a minimum in r²SCAN+rVV10. Any faces with which it leaves its phase are passed over, so its faces needn't be those that it has at other thicknesses.", "r²SCAN+rVV10": 6.49, "one-shot HSE06": 7.23, "HSE06": 7.25}, {"member": "non-polar orthorhombic (Pbcn), (010)", "note": "A film that we count as having left this phase is 0.61 J/m² lower in r²SCAN+rVV10. ZrO2's free Pbcn crystal isn't quite a minimum in r²SCAN+rVV10. Any faces with which it leaves its phase are passed over, so its faces needn't be those that it has at other thicknesses.", "r²SCAN+rVV10": 7.54, "one-shot HSE06": 8.29, "HSE06": 8.36}, {"member": "non-polar orthorhombic (Pbcn), (100)", "note": "ZrO2's free Pbcn crystal isn't quite a minimum in r²SCAN+rVV10. It was cut through a plane of cations, which left at least one face grooved or stepped, with its outer plane only partly filled. Its layers here are equal groups of cations in order of their heights as cut, and one may span two planes. It lies on another cut of the crystal than the one that breaks the fewest bonds, on which it ended higher or left its phase. Like films may lie on either cut, and a difference between them can be mainly due to that. The bare film that its change counts from lies on another cut of the crystal, so that change includes rearranging the film from one cut to the other. The bare film that its change counts from is only metastable, 0.59 J/m² over one that has left the phase, in r²SCAN+rVV10.", "r²SCAN+rVV10": 6.39, "one-shot HSE06": 7.14, "HSE06": 7.15}, {"member": "polar orthorhombic (Pca2₁), (001)", "note": "It has left its phase, as it was cut."}, {"member": "polar orthorhombic (Pca2₁), (010)", "note": "The bare film that its change counts from is only metastable, 0.37 J/m² over one that has left the phase, in r²SCAN+rVV10.", "r²SCAN+rVV10": 6.91, "one-shot HSE06": 7.66, "HSE06": 7.71}, {"member": "polar orthorhombic (Pca2₁), (100)", "note": "The bare film that its change counts from is only metastable, 0.03 J/m² over one that has left the phase, in r²SCAN+rVV10.", "r²SCAN+rVV10": 7.17, "one-shot HSE06": 7.92, "HSE06": 7.94}, {"member": "tetragonal (P4₂/nmc), (001)", "note": "It has left its phase, as it was cut, and its middle fits the polar orthorhombic (Pca2₁) crystal. The bare film that its change counts from is only metastable, 0.03 J/m² over one that has left the phase, in r²SCAN+rVV10."}, {"member": "tetragonal (P4₂/nmc), (110)", "note": "A film that we count as having left this phase is 0.56 J/m² lower in r²SCAN+rVV10. Any faces with which it leaves its phase are passed over, so its faces needn't be those that it has at other thicknesses. The bare film that its change counts from is only metastable, 0.54 J/m² over one that has left the phase, in r²SCAN+rVV10.", "r²SCAN+rVV10": 7.15, "one-shot HSE06": 7.87, "HSE06": 7.88}], "agreement": {"margin": 0.05, "all methods": {"on_each_member's_sign": {"agree": 10, "disagree": 0}, "on_each_pair's_order": {"agree": 40, "disagree": 0, "too_close_to_tell": 5}}, "one-shot HSE06 against r²SCAN+rVV10": {"on_each_member's_sign": {"agree": 10, "disagree": 0}, "on_each_pair's_order": {"agree": 40, "disagree": 0, "too_close_to_tell": 5}, "mean_difference": 0.741, "mean_absolute_difference_as_percent_of_the_mean_size": 10.6, "mean_absolute_difference_in_changes_between_members_as_percent_of_their_mean_size": 3.3}, "HSE06 against r²SCAN+rVV10": {"on_each_member's_sign": {"agree": 10, "disagree": 0}, "on_each_pair's_order": {"agree": 40, "disagree": 0, "too_close_to_tell": 5}, "mean_difference": 0.767, "mean_absolute_difference_as_percent_of_the_mean_size": 11.0, "mean_absolute_difference_in_changes_between_members_as_percent_of_their_mean_size": 9.9}}}, {"quantity": "the energy of the change from the bare film, against free H2O at 0 K, in eV for each (H2O taken up)", "methods_and_checks": ["Single points, in VASP unless another code is named, on r²SCAN+rVV10 structures that the learned potential PET-MAD searched, at 0 K with static nuclei. One-shot HSE06 is HSE06's energy and levels on r²SCAN+rVV10's orbitals, without self-consistency. r²SCAN+rVV10's adsorption energies of water, with no vibrations, against 10 heats measured on oxides' powders: 39% off on average (our mark is 25%), and 10 are too large in size; the changes between them are 59% off (mark 50%), and 26 of 33 go the right way. This missed our marks. r²SCAN+rVV10's adsorption energies of water and ammonia, with no vibrations, against 6 from thermal desorption off single faces of TiO2 and MgO: 24% off on average (our mark is 25%), and 5 are too large in size; the changes between them are 40% off (mark 50%), and 6 of 6 go the right way. This met our marks. r²SCAN+rVV10's surface energies with water, against 7 measured on powders: 62% off on average (our mark is 25%), and 0 are too large in size; the changes between them are 92% off (mark 50%), and 13 of 17 go the right way. This missed our marks. A search with twice the effort, from another seed, found a lower form, by over 0.02 J/m², in 3 of 34 films with an ending or moved ions that keep their phase. The largest gain was 0.09 J/m², or 8% of their mean surface energy. The records give the forms so found, but a film with no such start may have missed as much."], "members": [{"member": "antipolar orthorhombic (Pbca), (100)", "note": "The bare film that its change counts from is only metastable, 0.33 J/m² over one that has left the phase, in r²SCAN+rVV10.", "r²SCAN+rVV10": -1.928, "r²SCAN": -1.789, "PBEsol": -1.725, "LDA": -2.127, "one-shot HSE06": -1.656, "HSE06": -1.659}, {"member": "cubic (Fm-3m), (100)", "note": "It has left its phase, as it was cut, and its middle fits the polar orthorhombic (Pca2₁) crystal.", "r²SCAN+rVV10": -4.016, "r²SCAN": -3.903, "PBEsol": -3.541, "LDA": -3.814, "one-shot HSE06": -3.647, "HSE06": -3.624}, {"member": "monoclinic (P2₁/c), (001)", "r²SCAN+rVV10": -2.14, "r²SCAN": -1.962, "PBEsol": -1.958, "LDA": -2.485, "one-shot HSE06": -1.792, "HSE06": -1.798}, {"member": "monoclinic (P2₁/c), (010)", "r²SCAN+rVV10": -1.415, "r²SCAN": -1.281, "PBEsol": -1.263, "LDA": -1.714, "one-shot HSE06": -1.127, "HSE06": -1.135}, {"member": "monoclinic (P2₁/c), (100)", "r²SCAN+rVV10": -1.876, "r²SCAN": -1.739, "PBEsol": -1.66, "LDA": -2.046, "one-shot HSE06": -1.594, "HSE06": -1.597}, {"member": "non-polar orthorhombic (Pbcn), (100)", "note": "ZrO2's free Pbcn crystal isn't quite a minimum in r²SCAN+rVV10. It was cut through a plane of cations, which left at least one face grooved or stepped, with its outer plane only partly filled. Its layers here are equal groups of cations in order of their heights as cut, and one may span two planes. It lies on another cut of the crystal than the one that breaks the fewest bonds, on which it ended higher or left its phase. Like films may lie on either cut, and a difference between them can be mainly due to that. The bare film that its change counts from lies on another cut of the crystal, so that change includes rearranging the film from one cut to the other. The bare film that its change counts from is only metastable, 0.59 J/m² over one that has left the phase, in r²SCAN+rVV10.", "r²SCAN+rVV10": -2.486, "r²SCAN": -2.396, "PBEsol": -2.3, "LDA": -2.656, "one-shot HSE06": -2.465, "HSE06": -2.454}, {"member": "polar orthorhombic (Pca2₁), (010)", "note": "The bare film that its change counts from is only metastable, 0.37 J/m² over one that has left the phase, in r²SCAN+rVV10.", "r²SCAN+rVV10": -1.935, "r²SCAN": -1.797, "PBEsol": -1.731, "LDA": -2.13, "one-shot HSE06": -1.663, "HSE06": -1.665}, {"member": "polar orthorhombic (Pca2₁), (100)", "note": "The bare film that its change counts from is only metastable, 0.03 J/m² over one that has left the phase, in r²SCAN+rVV10.", "r²SCAN+rVV10": -1.999, "r²SCAN": -1.81, "PBEsol": -1.818, "LDA": -2.353, "one-shot HSE06": -1.615, "HSE06": -1.621}, {"member": "tetragonal (P4₂/nmc), (001)", "note": "It has left its phase, as it was cut, and its middle fits the polar orthorhombic (Pca2₁) crystal. The bare film that its change counts from is only metastable, 0.03 J/m² over one that has left the phase, in r²SCAN+rVV10.", "r²SCAN+rVV10": -1.981, "r²SCAN": -1.812, "PBEsol": -1.816, "LDA": -2.315, "one-shot HSE06": -1.659, "HSE06": -1.66}, {"member": "tetragonal (P4₂/nmc), (110)", "note": "A film that we count as having left this phase is 0.56 J/m² lower in r²SCAN+rVV10. Any faces with which it leaves its phase are passed over, so its faces needn't be those that it has at other thicknesses. The bare film that its change counts from is only metastable, 0.54 J/m² over one that has left the phase, in r²SCAN+rVV10.", "r²SCAN+rVV10": -1.982, "r²SCAN": -1.795, "PBEsol": -1.808, "LDA": -2.373, "one-shot HSE06": -1.651, "HSE06": -1.658}], "agreement": {"margin": 0.03, "all methods": {"on_each_member's_sign": {"agree": 10, "disagree": 0}, "on_each_pair's_order": {"agree": 34, "disagree": 3, "too_close_to_tell": 8}}, "r²SCAN against r²SCAN+rVV10": {"on_each_member's_sign": {"agree": 10, "disagree": 0}, "on_each_pair's_order": {"agree": 35, "disagree": 0, "too_close_to_tell": 10}, "mean_difference": 0.147, "mean_absolute_difference_as_percent_of_the_mean_size": 6.8, "mean_absolute_difference_in_changes_between_members_as_percent_of_their_mean_size": 6.0}, "PBEsol against r²SCAN+rVV10": {"on_each_member's_sign": {"agree": 10, "disagree": 0}, "on_each_pair's_order": {"agree": 41, "disagree": 0, "too_close_to_tell": 4}, "mean_difference": 0.214, "mean_absolute_difference_as_percent_of_the_mean_size": 9.8, "mean_absolute_difference_in_changes_between_members_as_percent_of_their_mean_size": 12.0}, "LDA against r²SCAN+rVV10": {"on_each_member's_sign": {"agree": 10, "disagree": 0}, "on_each_pair's_order": {"agree": 41, "disagree": 0, "too_close_to_tell": 4}, "mean_difference": -0.225, "mean_absolute_difference_as_percent_of_the_mean_size": 12.2, "mean_absolute_difference_in_changes_between_members_as_percent_of_their_mean_size": 27.7}, "one-shot HSE06 against r²SCAN+rVV10": {"on_each_member's_sign": {"agree": 10, "disagree": 0}, "on_each_pair's_order": {"agree": 34, "disagree": 2, "too_close_to_tell": 9}, "mean_difference": 0.289, "mean_absolute_difference_as_percent_of_the_mean_size": 13.3, "mean_absolute_difference_in_changes_between_members_as_percent_of_their_mean_size": 15.6}, "HSE06 against r²SCAN+rVV10": {"on_each_member's_sign": {"agree": 10, "disagree": 0}, "on_each_pair's_order": {"agree": 34, "disagree": 2, "too_close_to_tell": 9}, "mean_difference": 0.289, "mean_absolute_difference_as_percent_of_the_mean_size": 13.3, "mean_absolute_difference_in_changes_between_members_as_percent_of_their_mean_size": 15.7}}}, {"quantity": "the mean surface stress, in N/m", "methods_and_checks": ["Single points, in VASP unless another code is named, on r²SCAN+rVV10 structures that the learned potential PET-MAD searched, at 0 K with static nuclei. One-shot HSE06 is HSE06's energy and levels on r²SCAN+rVV10's orbitals, without self-consistency. It hasn't been checked against measurements. A search with twice the effort, from another seed, found a lower form, by over 0.02 J/m², in 3 of 34 films with an ending or moved ions that keep their phase. The largest gain was 0.09 J/m², or 8% of their mean surface energy. The records give the forms so found, but a film with no such start may have missed as much."], "members": [{"member": "antipolar orthorhombic (Pbca), (100)", "note": "The bare film that its change counts from is only metastable, 0.33 J/m² over one that has left the phase, in r²SCAN+rVV10.", "r²SCAN+rVV10": -1.19}, {"member": "cubic (Fm-3m), (100)", "note": "It has left its phase, as it was cut, and its middle fits the polar orthorhombic (Pca2₁) crystal."}, {"member": "monoclinic (P2₁/c), (001)", "r²SCAN+rVV10": 0.88}, {"member": "monoclinic (P2₁/c), (010)", "r²SCAN+rVV10": 0.86}, {"member": "monoclinic (P2₁/c), (100)", "r²SCAN+rVV10": 0.47}, {"member": "non-polar orthorhombic (Pbcn), (001)", "note": "A film that we count as having left this phase is 0.21 J/m² lower in r²SCAN+rVV10. ZrO2's free Pbcn crystal isn't quite a minimum in r²SCAN+rVV10. Any faces with which it leaves its phase are passed over, so its faces needn't be those that it has at other thicknesses.", "r²SCAN+rVV10": -0.74}, {"member": "non-polar orthorhombic (Pbcn), (010)", "note": "A film that we count as having left this phase is 0.61 J/m² lower in r²SCAN+rVV10. ZrO2's free Pbcn crystal isn't quite a minimum in r²SCAN+rVV10. Any faces with which it leaves its phase are passed over, so its faces needn't be those that it has at other thicknesses.", "r²SCAN+rVV10": -1.07}, {"member": "non-polar orthorhombic (Pbcn), (100)", "note": "ZrO2's free Pbcn crystal isn't quite a minimum in r²SCAN+rVV10. It was cut through a plane of cations, which left at least one face grooved or stepped, with its outer plane only partly filled. Its layers here are equal groups of cations in order of their heights as cut, and one may span two planes. It lies on another cut of the crystal than the one that breaks the fewest bonds, on which it ended higher or left its phase. Like films may lie on either cut, and a difference between them can be mainly due to that. The bare film that its change counts from lies on another cut of the crystal, so that change includes rearranging the film from one cut to the other. The bare film that its change counts from is only metastable, 0.59 J/m² over one that has left the phase, in r²SCAN+rVV10.", "r²SCAN+rVV10": 0.27}, {"member": "polar orthorhombic (Pca2₁), (001)", "note": "It has left its phase, as it was cut."}, {"member": "polar orthorhombic (Pca2₁), (010)", "note": "The bare film that its change counts from is only metastable, 0.37 J/m² over one that has left the phase, in r²SCAN+rVV10.", "r²SCAN+rVV10": -0.85}, {"member": "polar orthorhombic (Pca2₁), (100)", "note": "The bare film that its change counts from is only metastable, 0.03 J/m² over one that has left the phase, in r²SCAN+rVV10.", "r²SCAN+rVV10": -0.87}, {"member": "tetragonal (P4₂/nmc), (001)", "note": "It has left its phase, as it was cut, and its middle fits the polar orthorhombic (Pca2₁) crystal. The bare film that its change counts from is only metastable, 0.03 J/m² over one that has left the phase, in r²SCAN+rVV10."}, {"member": "tetragonal (P4₂/nmc), (110)", "note": "A film that we count as having left this phase is 0.56 J/m² lower in r²SCAN+rVV10. Any faces with which it leaves its phase are passed over, so its faces needn't be those that it has at other thicknesses. The bare film that its change counts from is only metastable, 0.54 J/m² over one that has left the phase, in r²SCAN+rVV10.", "r²SCAN+rVV10": 0.91}]}, {"quantity": "the polar shift in the film's middle, as a percentage of the crystal's", "methods_and_checks": ["Single points, in VASP unless another code is named, on r²SCAN+rVV10 structures that the learned potential PET-MAD searched, at 0 K with static nuclei. One-shot HSE06 is HSE06's energy and levels on r²SCAN+rVV10's orbitals, without self-consistency. It hasn't been checked against measurements. A search with twice the effort, from another seed, found a lower form, by over 0.02 J/m², in 3 of 34 films with an ending or moved ions that keep their phase. The largest gain was 0.09 J/m², or 8% of their mean surface energy. The records give the forms so found, but a film with no such start may have missed as much. With hydrogen on the faces, the levels depend on which of several nearly tied arrangements is lowest. In 33 of our first 94 watered films with several forms, those within 0.1 eV of each other differed by over 0.5 eV in the vacuum's step, and by up to 1.9 eV, or 30% of an ionisation energy."], "members": [{"member": "polar orthorhombic (Pca2₁), (001)", "note": "It has left its phase, as it was cut."}, {"member": "polar orthorhombic (Pca2₁), (010)", "note": "The bare film that its change counts from is only metastable, 0.37 J/m² over one that has left the phase, in r²SCAN+rVV10.", "r²SCAN+rVV10": 105.0}, {"member": "polar orthorhombic (Pca2₁), (100)", "note": "The bare film that its change counts from is only metastable, 0.03 J/m² over one that has left the phase, in r²SCAN+rVV10.", "r²SCAN+rVV10": 96.0}]}]}